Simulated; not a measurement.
{"formula": "LaNiBN", "space_group": "P4/nmm", "property": "electric field gradients and quadrupole couplings", "method": {"name": "r²SCAN", "program": "our DFT code", "known_error": "In our tests on 74 crystals, 83 quadrupole couplings of various elements lay typically 10% from the measured ones, and within 25% four times in five, though small ones can be far off."}, "notes": ["The gradients are for atoms at rest. Vzz is the tensor's principal value of largest size. A coupling is the size of eQVzz/h, for the isotope's tabulated quadrupole moment Q (Stone, IAEA, INDC(NDS)-0833, 2021).", "The gradient at Ni is less sure than the known error says. In our repeats of gradients over 0.3 × 10²¹ V/m² that passed our other checks, our DFT code's and VASP's sizes differed by over a quarter at 17 of 48 sites of Ni and 12 of 44 of Ir, against 4% of all others."], "caution": "Some of these results are doubtful; see the notes after them.", "values": {"sites": {"La": {"Vzz_1e21_V_per_m2": 0.72, "asymmetry": 0.0, "isotope": "139La", "quadrupole_coupling_size_MHz": 3.61, "highest_NQR_line_MHz": 0.774}, "Ni": {"Vzz_1e21_V_per_m2": 3.67, "asymmetry": 0.0, "isotope": "61Ni", "quadrupole_coupling_size_MHz": 14.4, "highest_NQR_line_MHz": 7.19}, "B": {"Vzz_1e21_V_per_m2": -1.49, "asymmetry": 0.0, "Vzz_axis": "along c (towards a neighbouring N)", "isotope": "11B", "quadrupole_coupling_size_MHz": 1.46, "highest_NQR_line_MHz": 0.73}, "N": {"Vzz_1e21_V_per_m2": -0.89, "asymmetry": 0.0, "isotope": "14N", "quadrupole_coupling_size_MHz": 0.44, "highest_NQR_line_MHz": 0.33}}}, "structure": {"origin_choice": 2, "cell": {"a": 3.736, "c": 7.438}, "sites": [["La", "2c", 0.25, 0.25, 0.3232], ["Ni", "2a", 0.75, 0.25, 0], ["B", "2c", 0.25, 0.25, 0.8589], ["N", "2c", 0.25, 0.25, 0.6645]], "relaxed_in": "r²SCAN", "starting_structure": "a calculated one from the Materials Project"}, "ground_state": {"method": "r²SCAN", "program": "our DFT code", "energy_above_hull_meV_per_atom": 4, "magnetic_order": "none"}, "notes_on_the_results": {"notes": ["By Löwdin's projections, B's p orbital along the axis of Vzz holds 0.89 electrons, and the two across it 0.83 each on average. These counts move charge from anions to cations, so they compare only between sites with like neighbours, and to about 0.03 electron. So small an imbalance says little about the gradient.", "At La, Ni and N, a coarser mesh of k-points may change the gradient by up to a quarter, or by 0.04 × 10²¹ V/m² where it is small."]}, "run_times": {"this_property": ["Our DFT code, r²SCAN single point with electric field gradients (8 atoms, 3,872 k-points): 15 s on 16 vCPUs (Intel Xeon).", "Our DFT code, r²SCAN single point with electric field gradients (8 atoms, 1,728 k-points): 14 s on 4 vCPUs (AMD EPYC).", "Our DFT code, r²SCAN single point (8 atoms, 968 k-points): 11 s on 4 vCPUs (AMD EPYC).", "Together these used 5.7 vCPU-minutes."]}}